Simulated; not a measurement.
{"material": "amorphous Ga₉Ge₇Te₈₄", "nominal_atomic_percent": {"Ga": 9.0, "Ge": 7.0, "Te": 84.0}, "how_its_cells_were_made": "A learned potential (a NEP) cooled 6 melts of about 100 atoms (starting temperature 1200 K) at 0.7 K/ps, under 0.3 GPa, and another, PET-MAD, annealed them. VASP, in r²SCAN+rVV10 without spin, then relaxed each glass's atoms and volume at 0 K. The melts were cooled under a load, which was chosen to bring six trial glasses near their measured densities. So fast a quench leaves more disorder than a real glass has, and the composition may really crystallise or unmix.", "cells": 6, "density": {"method": "The volume that VASP's r²SCAN+rVV10 gave after the learned potential's quench.", "known_error": "It was about 4% under the measured density in 32 chalcogenide glasses and films.", "g_per_cm3": 5.56}, "thermal_conductivity": {"method": "Calculated by the harmonic theory of Allen and Feldman, in r²SCAN+rVV10 without spin, by our plane-wave PAW DFT code. That relaxed each cell's atoms again at its volume, to 0.003 eV/Å, and found its force constants by perturbation theory, at 420 eV and Γ. They were interpolated to 4×4×4 wavevectors, with the long-ranged forces of the Born charges. Those forces are left out in cells 1, 3, 4, 5 and 6, and the levels there are smeared by 0.05 eV. A mode's diffusivity sums its couplings to the others by the heat flux, and we gave that sum's delta function a Gaussian's standard deviation of 0.26 to 0.28 meV, which is four spacings of the lower half of the modes. The modes have Bose–Einstein statistics, and the structure is frozen at every temperature. Anharmonicity, the long free paths of sound waves, any electrons' heat and a film's interfaces are left out.", "known_error": "It usually reads low, and it failed its check on changes. For about 35 chalcogenide glasses and films at room temperature, it gave a median of about 0.75 of the measured value, and 0.6 to 1.15 for eight in ten. Most bulk selenides read about 0.7, as did Ge₂Sb₂Te₅, the best-measured film, while one laboratory's films and two Te-rich glasses mostly read high. It followed the changes among bulk Ge–Ga–Se glasses, but among like tellurides it did worse than assuming none. Other temperatures are unchecked, and many such glasses soften or crystallise below 600 K.", "numerical_tests": "In tests on about ten chalcogenide cells, another k-point moved the value at 300 K by up to 4%, and the recommended 500 eV by about 1% at most. Leaving out the Born charges' forces lowered it by 2 to 6%. VASP's force constants, with our own sum, gave 7% more in one cell. Twice the atoms moved GeSe₂'s by −1 ± 3%.", "cautions": ["Some of these results are doubtful; see the notes after them."], "at_300_k_w_per_m_k": 0.132, "its_standard_error_over_the_cells": 0.003, "by_cell_at_300_k_w_per_m_k": {"1": 0.133, "2": 0.129, "3": 0.122, "4": 0.125, "5": 0.14, "6": 0.14}, "thermal_diffusivity_at_300_k_mm2_per_s": 0.115, "by_temperature_w_per_m_k": {"100 K": 0.125, "150 K": 0.129, "200 K": 0.131, "250 K": 0.131, "300 K": 0.132, "400 K": 0.132, "500 K": 0.132, "600 K": 0.132}, "notes_on_the_results": {"cautions": ["In cells 2, 3 and 5, some interpolated modes away from Γ are imaginary, and are left out.", "Cell 3: Its response to a field was very uneven, or off by over 10% by the program's estimate, so it was run again without the field."]}}, "minimum_thermal_conductivity": {"method": "Cahill and Pohl's formula, for comparison, with the speeds of sound from Voigt's averages of VASP's r²SCAN+rVV10 elastic constants. For those a learned potential proposed how the ions follow a strain.", "known_error": "It reads high. For about 35 chalcogenides, the value at 300 K was a median 1.3 times the measured one, and 1.1 to 2.1 for eight in ten. Such cells' Young's moduli average about 14% under the measured ones, so the speeds are probably a little low.", "longitudinal_and_transverse_speeds_km_per_s": [2.2, 1.19], "at_300_k_w_per_m_k": 0.23, "at_high_temperature_w_per_m_k": 0.24}, "thermodynamics": {"method": "Our harmonic sums over the same r²SCAN+rVV10 modes of our DFT code, at constant volume.", "known_error": "They weren't checked against measurements. They leave out anharmonicity, expansion, the glass transition and the configurational entropy.", "heat_capacity_j_per_g_k": {"100 K": 0.173, "150 K": 0.191, "200 K": 0.199, "250 K": 0.203, "300 K": 0.205, "400 K": 0.207, "500 K": 0.208, "600 K": 0.209}, "vibrational_entropy_at_300_k_j_per_k_and_mole_of_atoms": 49.2, "zero_point_energy_mev_per_atom": 18.4}, "vibrations": {"method": "Our sums over the same harmonic r²SCAN+rVV10 modes and Allen–Feldman diffusivities of our DFT code, with the cells pooled. A participation ratio is 1 where all atoms share a mode's energy equally.", "known_error": "They weren't checked against measurements. In four cells of various glasses, VASP's wavenumbers agreed within about 5 cm⁻¹ (root mean square). So small a cell describes the lowest band poorly, and overstates a localised mode's participation ratio.", "columns": ["per cent of the modes", "their mean diffusivity in mm²/s", "per cent of the conductivity at 300 K", "their mean participation ratio at Γ", "per cent of the infrared intensity at Γ, by the Born charges of cell 2"], "by_wavenumber_per_cm": {"0 to 20": [3.6, 0.473, 15.3, 0.38, 2.6], "20 to 40": [12.6, 0.255, 28.6, 0.48, 5.5], "40 to 60": [16.7, 0.174, 25.8, 0.47, 7.2], "60 to 80": [16.4, 0.119, 17.2, 0.45, 12.7], "80 to 100": [10.5, 0.074, 6.9, 0.3, 8.6], "100 to 120": [5.1, 0.029, 1.3, 0.14, 8.1], "120 to 140": [8.2, 0.032, 2.3, 0.17, 10.8], "140 to 160": [7.6, 0.025, 1.6, 0.13, 11.5], "160 to 180": [6.6, 0.012, 0.6, 0.09, 7.2], "180 to 200": [3.5, 0.005, 0.1, 0.05, 7.1], "200 to 220": [5.0, 0.007, 0.3, 0.05, 10.5], "220 to 240": [3.6, 0.004, 0.1, 0.04, 7.0], "240 to 260": [0.5, 0.001, 0.0, 0.03, 1.3]}}, "run_times": ["r²SCAN+rVV10 relaxation, perturbation theory and Allen–Feldman sums in our DFT code, 5 runs (97 to 104 atoms): 4,147 to 6,199 s each on 16 vCPUs (AMD EPYC).", "r²SCAN+rVV10 relaxation, perturbation theory with a field and Allen–Feldman sums in our DFT code, 2 runs (97 to 103 atoms): 4,869 to 5,791 s each on 16 vCPUs (AMD EPYC)."]}